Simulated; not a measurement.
{"formula": "AcMo(PO4)2", "space_group": "P-3", "property": "effective masses", "method": {"name": "r²SCAN+U without spin–orbit coupling or phonons, as the bare bands' conductivity masses, averaged over each edge's carriers at 300 K", "program": "The DFT code and BoltzTraP2 26.3.1"}, "notes": ["A carrier's mass is the harmonic mean over directions.", "The distance to the next band is the least at one k-point, among the states within 0.1 eV of the edge.", "A density-of-states mass is that of one band with both spins which would hold as many carriers.", "Spin–orbit coupling on its heavy atoms can change the masses markedly.", "The moments are held in their order, which a real crystal may have lost at 300 K. Another order, even of nearly the same energy, can halve or double a heavy mass.", "These masses can depend strongly on the U, and with the same U two codes differed by a quarter in one of our tests. Real carriers in such a crystal may hop as small polarons, which are left out.", "The remaining notes are on the crystal's structure and ground state.", "The gap in r²SCAN+U may be too narrow, but a U on Mo or W can also open a gap in a crystal that is really a metal.", "r²SCAN+U can choose the wrong magnetic order, or give one to a crystal that really has none."], "caution": "Some of these results are doubtful; see the notes after them.", "values": {"electron_mass_mₑ": 8.0, "electron_masses_by_direction_mₑ": {"in the ab plane": 7.0, "along c": 11}, "electron_density_of_states_mass_mₑ": 9.0, "effective_density_of_conduction_states_at_300_K_per_cm3": 6.8e+20, "conduction_bottom_at": "M", "distance_to_the_next_conduction_band_of_its_spin_eV": 0.04, "distance_to_the_conduction_bottom_of_the_other_spin_eV": 0.32, "hole_mass_mₑ": 4.4, "hole_masses_by_direction_mₑ": {"in the ab plane": 10, "along c": 2.0}, "hole_density_of_states_mass_mₑ": 5.7, "effective_density_of_valence_states_at_300_K_per_cm3": 3.4e+20, "valence_top_at": "L", "distance_to_the_next_valence_band_of_its_spin_eV": 0.12, "distance_to_the_valence_top_of_the_other_spin_eV": 1.6}, "structure": {"cell": {"a": 4.98, "c": 7.383}, "sites": [["Ac", "1a", 0, 0, 0], ["Mo", "1b", 0, 0, 0.5], ["P", "2d", "1/3", "2/3", 0.2457], ["O", "2d", "1/3", "2/3", 0.0375], ["O", "6g", 0.0786, 0.3443, 0.3073]], "relaxed_in": "r²SCAN+U (U = 2.7 eV on Mo)", "starting_structure": "a calculated one from the Alexandria database"}, "ground_state": {"method": "r²SCAN+U", "program": "dft", "energy_above_hull_meV_per_atom": 17, "magnetic_order": "ferromagnetic", "kind_of_order_is_decided_in_this_method": false}, "notes_on_the_results": {"notes": ["The remaining notes are on the crystal's structure and ground state.", "The magnetic order is undecided, since the lowest states are too close to rank with confidence.", "The gap depends on the order: in r²SCAN+U and on the same k-points, another state, with opposed spins and no net moment, has a gap that is 0.07 eV wider."], "on_the_method": {"known_error": "We have no test on magnets or on bands as narrow as its electrons' and holes', whose masses depend strongly on the functional and the U, and whose real carriers often hop as small polarons."}}, "run_times": {"this_property": ["r²SCAN+U single point with band energies, 5 runs (12 atoms, 288 k-points, spin-polarised): from 19 s to 68 s (both of those: bands at 320 k-points) on 16 vCPUs, summing to 3.5 min.", "BoltzTraP2, band interpolation and Boltzmann transport (12 atoms, 8 bands, 377 irreducible k-points): 7 s on 4 vCPUs (AMD EPYC).", "Together these used 56 vCPU-minutes."]}}